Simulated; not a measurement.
{"formula": "Ti6MnFe5", "space_group": "Cmmm", "property": "orbital make-up of the electronic states", "method": {"name": "r²SCAN, with Löwdin's projections of the states", "program": "our DFT code", "known_error": "In our tests on 61 crystals, our DFT code and VASP agreed within 0.05 eV on a centre and 1 point on a share nine times in ten, but another choice of orbitals often changes a share by 10 to 60% of itself, and typically moves a centre by 0.1 eV, or by 0.3 for an early metal's d and 0.7 for a metal's p."}, "notes": ["Our DFT code projects the states on free atoms' orbitals, made orthogonal by Löwdin's method, and our own script averages over energy, so counts and shares are approximate.", "A shell's centre is the mean energy of the middle 80% of its filled states, over all its element's atoms, and its marks are the means around their 10% and 90% points. Its count includes its share of the bonds, so a formally empty shell has one too.", "Energies are from the Fermi level, and states are counted down to −12 eV, or −17 for Ti 3d. A shell may have gaps between its marks, so its centre is a mean and needn't be a level. Weight in a distant band can pull a mark far out, and the centre too.", "Densities of states are of both spins, and are converged to about 5%, except beside narrow peaks and in dips. Those at the Fermi level are averaged over about 0.1 eV, so beside a steep edge they take in its tail.", "The rest of the states lies in shells that aren't named, such as most elements' outer s, or in no orbital, as between the atoms. Most metals' empty p shells aren't projected on, so their neighbours' counts and shares take in part of that weight."], "values": {"filled_shells": {"Ti 3d": {"electrons_per_atom": 2.9, "centre_eV": -2.05, "lower_mark_eV": -3.5, "upper_mark_eV": -0.8}, "Mn 3d": {"electrons_per_atom": 6.1, "centre_eV": -1.28, "lower_mark_eV": -2.9, "upper_mark_eV": -0.4}, "Fe 3d": {"electrons_per_atom": 7.0, "centre_eV": -1.72, "lower_mark_eV": -3.0, "upper_mark_eV": -0.8}}, "states_at_the_fermi_level_per_eV_per_atom": 0.22, "mean_states_per_eV_per_atom_in_ranges_from_the_fermi_level": {"−1.5 to 0 eV": 1.5, "−0.3 to 0 eV": 0.34, "0 to 0.3 eV": 0.2, "0 to 1.5 eV": 0.81}, "shares_at_the_fermi_level_percent": {"Ti 3d": 30, "Fe 3d": 27, "Mn 3d": 8, "the rest": 35}, "states_at_the_fermi_level_per_eV_per_atom_of_its_element": {"Ti 3d": 0.13, "Mn 3d": 0.22, "Fe 3d": 0.14}}, "structure": {"cell": {"a": 4.158, "b": 12.472, "c": 5.882}, "sites": [["Ti", "4k", 0, 0, 0.2485], ["Ti", "8n", 0, 0.334, 0.2492], ["Mn", "2b", 0.5, 0, 0], ["Fe", "2c", 0.5, 0, 0.5], ["Fe", "4i", 0, 0.1676, 0], ["Fe", "4j", 0, 0.1669, 0.5]], "relaxed_in": "r²SCAN", "starting_structure": "a calculated one from the Alexandria database"}, "ground_state": {"method": "r²SCAN", "program": "our DFT code", "energy_above_hull_meV_per_atom": 0, "magnetic_order": "none"}, "notes_on_the_results": {"notes": ["Within 1.5 eV of the Fermi level the density of states, per eV and atom and averaged over about 0.1 eV, is highest (2.60) at −1.05 eV. It stays above half of that from −2.12 to −0.68 eV, which reaches beyond those 1.5 eV. Within 1.5 eV of the Fermi level it is lowest (0.15) at +0.40 eV."]}, "run_times": {"this_property": ["Our DFT code, r²SCAN single point with density of states (12 atoms, 486 k-points, 3,179-point k-mesh for the density of states): 53 s on 16 vCPUs (AMD EPYC)."]}}